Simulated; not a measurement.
{"formula": "KBi(C2O4)2·5H2O", "space_group": "Fdd2", "property": "effective masses", "method": {"name": "r²SCAN+rVV10 without spin–orbit coupling or phonons, as the bare bands' conductivity masses, averaged over each edge's carriers at 300 K", "program": "The DFT code and BoltzTraP2 26.3.1"}, "notes": ["A carrier's mass is the harmonic mean over directions.", "The distance to the next band is the least at one k-point, among the states within 0.1 eV of the edge.", "Spin–orbit coupling on its heavy atoms can change the masses markedly.", "Coordinates of k are in the reciprocal axes of the conventional cell.", "The remaining notes are on the crystal's structure and ground state.", "Without spin–orbit coupling, a wide gap in r²SCAN+rVV10 of an oxide of Bi is typically within about 10% of the measured edge of absorption."], "caution": "Some of these results are doubtful; see the notes after them.", "values": {"electron_mass_mₑ": 7.4, "electron_masses_by_direction_mₑ": {"along c": 4.6, "along b": 6.8, "along a": 23}, "electron_density_of_states_mass_mₑ": 7.9, "effective_density_of_conduction_states_at_300_K_per_cm3": 5.6e+20, "conduction_bottom_at": "Γ", "distance_to_the_next_conduction_band_eV": 0.01, "hole_mass_mₑ": 2.8, "hole_masses_by_direction_mₑ": {"along c": 2.0, "along b": 2.2, "along a": 7.8}, "hole_density_of_states_mass_mₑ": 3.1, "effective_density_of_valence_states_at_300_K_per_cm3": 1.4e+20, "valence_top_at": "Γ", "distance_to_the_next_valence_band_eV": 0.23}, "structure": {"cell": {"a": 8.681, "b": 16.97, "c": 16.152}, "sites": [["K", "8a", 0, 0, 0.0026], ["Bi", "8a", 0, 0, 0.4935], ["H", "16b", 0.0686, 0.1156, 0.1438], ["H", "16b", 0.0129, 0.3773, 0.3631], ["H", "16b", 0.0648, 0.2208, 0.0457], ["H", "16b", 0.0888, 0.2264, 0.9523], ["H", "16b", 0.091, 0.4964, 0.711], ["C", "16b", 0.0399, 0.1294, 0.641], ["C", "16b", 0.0454, 0.3688, 0.8547], ["O", "8a", 0, 0, 0.1753], ["O", "16b", 0.0203, 0.1807, 0.6954], ["O", "16b", 0.0266, 0.3169, 0.8004], ["O", "16b", 0.0385, 0.2538, 0.9976], ["O", "16b", 0.0593, 0.0877, 0.3822], ["O", "16b", 0.0646, 0.4153, 0.1136], ["O", "16b", 0.1097, 0.4047, 0.3727]], "relaxed_in": "r²SCAN+rVV10", "starting_structure": "a calculated one from the Materials Project"}, "ground_state": {"method": "r²SCAN+rVV10", "program": "dft", "energy_above_hull_meV_per_atom": 33, "magnetic_order": "none"}, "notes_on_the_results": {"notes": ["With spin–orbit coupling the conduction bottom is at a point near k = (0.33, 0, 0), so the electrons' masses may differ from these."], "on_the_method": {"known_error": "We have no test on bands as narrow as its electrons', whose masses depend strongly on the functional, and whose real carriers often hop as small polarons, while in our tests the holes' masses of nine semiconductors were 13% off HSE06's."}}, "run_times": {"this_property": ["r²SCAN+rVV10 single point with band energies, 7 runs (58 atoms, 3×3×3 k-mesh): from 11 s (bands at 2 k-points) to 2.3 min (bands at 320 k-points) on 16 vCPUs (AMD EPYC), summing to 7.8 min.", "BoltzTraP2, band interpolation and Boltzmann transport (58 atoms, 6 bands, 297 irreducible k-points): 8 s on 4 vCPUs (AMD EPYC).", "Together these used 2.1 vCPU-hours."]}}